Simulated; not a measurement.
{"step": "dmap* → CH3N(CH3)CHCH(CH3)O* + H*", "abbreviations": {"dmap": "1-dimethylamino-2-propoxide, C5H12NO"}, "face": "NiSi(111)", "about": "Part of a network of reactions for the thermal atomic layer deposition of NiSi on itself. The slab was cut from the crystal at rev-vdW-DF2's lattice (a = 5.156, b = 3.364, c = 5.600 Å), and is 8.2 Å thick, with its lowest 57% of atoms held and Ni and Si outermost. In rev-vdW-DF2 it had the lowest surface energy, by only 1 to 3%, of 39 endings of 9 low-index faces that aren't polar, each in its smallest cell, at chemical potentials midway between those of the film's equilibria with its two neighbouring solids. In rev-vdW-DF2's tests of this slab with Cl, CO and an adatom, a finer k-mesh than the energies' moved an energy of adsorption by up to 0.01 eV (0.8%), a wider cell (where the site was the same) by 0.009 eV (0.7%), and more held layers by 0.03 eV (2.3%), where the percentages are of those energies' mean size.", "method": "Plane-wave PAW DFT in our DFT code. rev-vdW-DF2 made the structures and vibrations, from starts that learned potentials proposed, and r²SCAN+rVV10, optB88-vdW and RPBE are single points on those structures. optB88-vdW is close kin to rev-vdW-DF2, so their agreement shows little, and RPBE has no dispersion, so it binds large fragments too weakly. A star marks what is adsorbed. Each fragment is alone in its cell on a clean face, where a film that grows is crowded and rough. Energies are electronic, with no zero-point energy unless they say so. The slab is Ni42Si48, with its lowest 51 atoms held, in a cell of 1.16 nm² by 25 Å, with a dipole correction. Its k-mesh is 2×2 shifted for structures and 3×3 shifted for energies, which are extrapolated from a Gaussian smearing of 0.2 eV. Each energy had a search for lower electronic states. rev-vdW-DF2's also tested for a magnet, and the other methods have spin only where it found one. Wavenumbers are with the slab held still, so by the reduced mass the stretch of a bond to one of its atoms is too low, by up to about half where that atom is much the lighter. Reactants and products are each at their lowest found, and apart, from runs that aren't among those timed here. Atoms count as bonded within 1.22 times the sum of their covalent radii plus 0.1 Å, and hollows of different stacking aren't told apart.", "search": "The learned potential PET-MAD began 18 scans and 40 guesses with the bonds half made, and refined the lowest, which it also tried at 24 other places. Another learned potential climbed from 32 copies of the lowest tops. DFT tried 3 of the lowest paths, and a lower one may exist. Moves between sites and conformers are taken to be faster than the step. One calculator jumped between all these structures, which is the likely cause of any warning on its trajectory's energy.", "known_errors": ["Against 15 barriers of small molecules on Ru, Rh, Ir and NiAl, derived from measurements (three are those of functionals that match molecular beams, one of them RPBE), the mean absolute error was 0.41 eV (46% of the mean size) in rev-vdW-DF2, 0.50 (55%) in r²SCAN+rVV10, 0.35 (39%) in optB88-vdW and 0.16 (18%) in RPBE. On average rev-vdW-DF2 put the 7 from the gas 0.56 eV (77%) too low, the 5 splittings on the surface 0.29 eV (31%) too low and the 3 recombinations 0.28 eV (22%) too high. In rev-vdW-DF2, 29 differences between them of over 0.2 eV (0.87 on average) were 58% off, and 86% had the right sign. So rev-vdW-DF2 missed our pass mark (0.2 eV and 25%, with differences under 50% off and 85% right in sign). RPBE met it. Trends between faces are barely tested. No measured case had a halogen, a precursor or a large ligand, or was on Mo or a silicide.", "A random 162 steps were searched again on PET-MAD alone, about three times as hard and from another seed. In rev-vdW-DF2 its top was over 0.1 eV lower (about 14% of a typical barrier) in 24, and that much higher in 11. Only 10 of the lower ones were converged saddles that lead to the products, and those were at most 0.5 eV lower.", "As a test of the program alone, VASP made r²SCAN+rVV10 single points on the same structures for 1099 steps of smaller fragments without spin. Its barriers differed from our DFT code's by a mean 0.004 eV (0.6% of their mean size), and by at most 0.03."], "outcome": "The top is a saddle that was converged on DFT's forces, with a negative curvature along its mode. DFT relaxations from its two sides gave the structures before and after it. Those could stop at 0.05 eV/Å, so either may be a shelf and no true minimum.", "top_above_the_reactants_eV": {"rev-vdW-DF2": 1.32, "r²SCAN+rVV10": 1.28, "optB88-vdW": 1.44, "RPBE": 1.55, "range": "0.27 eV, 19% of their mean size (0.16 eV without RPBE)"}, "reaction_energy_eV": {"rev-vdW-DF2": -0.31, "r²SCAN+rVV10": -0.44, "optB88-vdW": -0.3, "RPBE": -0.1, "range": "0.34 eV, 118% of their mean size (0.14 eV without RPBE)", "signs": "agree"}, "rates": {"about": "By transition-state theory, at kT/h over the highest in free energy of the top and the two sides, with no tunnelling, diffusion or count of equivalent paths. Where two fragments meet, a constant is per site, and is to be multiplied by both coverages. The adsorbate's atoms vibrate harmonically on a rigid slab, with imaginary modes and those under 50 cm⁻¹ raised to that, which understates the entropy of what is loosely bound.", "°C": [200, 300, 400], "forward": {"rev-vdW-DF2_zero_point_change_to_the_top_eV": -0.17, "rev-vdW-DF2_prefactor_over_the_top_at_300_°C_per_s": "3.8e+12", "log10_rate_constant_per_s": {"rev-vdW-DF2": [0.3, 2.5, 4.1], "r²SCAN+rVV10": [0.7, 2.8, 4.3], "optB88-vdW": [-1.0, 1.4, 3.1], "RPBE": [-2.2, 0.5, 2.3], "range": [2.9, 2.3, 2.0], "range_without_RPBE": [1.7, 1.4, 1.2]}}, "backward": {"rev-vdW-DF2_zero_point_change_to_the_top_eV": -0.05, "rev-vdW-DF2_prefactor_over_the_top_at_300_°C_per_s": "1.6e+13", "log10_rate_constant_per_s": {"rev-vdW-DF2": [-3.6, -0.6, 1.5], "r²SCAN+rVV10": [-4.7, -1.5, 0.7], "optB88-vdW": [-4.8, -1.6, 0.6], "RPBE": [-3.8, -0.8, 1.3], "range": [1.2, 1.0, 0.9], "range_without_RPBE": [1.2, 1.0, 0.9]}}}, "in_rev-vdW-DF2": {"apart": {"dmap*": "O to 1 Si; N to 1 Si", "CH3N(CH3)CHCH(CH3)O*": "O to 1 Si; C to 1 Si; N to 1 Si", "H*": "H to 1 Si"}, "along_the_path": {"before": {"eV_against_the_top_on_the_structures_mesh": -1.18, "parting_C8–H10_Å": 1.11, "bonded": "O to 1 Si; N to 1 Si"}, "top": {"eV_against_the_top_on_the_structures_mesh": 0.0, "parting_C8–H10_Å": 1.64, "bonded": "O to 1 Si; C to 1 Ni; H to 1 Ni; N to 1 Si"}, "after": {"eV_against_the_top_on_the_structures_mesh": -0.76, "parting_C8–H10_Å": 2.66, "bonded": "O to 1 Si; C to 1 Ni; H to 1 Ni and 1 Si; N to 1 Si"}}, "at_the_top": {"bonds_to_the_slab_Å": {"O7–Si(s)": [1.7], "C8–Ni(s)": [2.17], "H10–Ni(s)": [1.49], "N11–Si(s)": [1.98]}, "own_bonds_Å": {"C1–C5": 1.53, "C5–O7": 1.42, "C5–C8": 1.53, "C8–N11": 1.54, "N11–C12": 1.49, "N11–C16": 1.49}, "bader_charge_e": -1.06, "bader_charges_e": {"C1": 0.01, "C5": 0.54, "O7": -1.34, "C8": 0.08, "N11": -1.14, "C12": 0.27, "C16": 0.27}, "work_function_eV": {"clean": 4.92, "with_it": 3.55}, "d_band_centre_of_the_bonded_atoms_when_clean_eV": -2.02, "largest_move_of_a_slab_atom_Å": 0.3, "wavenumbers_cm-1": "896i 81 95 121 154 209 217 230 238 284 293 320 323 356 398 439 501 524 572 683 747 857 895 939 982 1004 1058 1073 1108 1115 1156 1170 1199 1275 1299 1338 1351 1384 1410 1422 1424 1425 1438 1441 1448 1969 2881 2928 2930 2935 2942 3002 3016 3019 3022 3039 3040", "structure_Å": "C1 0.00 0.00 2.97; H2 -0.83 -0.65 3.27; H3 0.56 -0.51 2.17; H4 0.66 0.16 3.83; C5 -0.57 1.33 2.47; H6 -1.06 1.82 3.33; O7 -1.60 1.11 1.52; C8 0.57 2.24 1.98; H9 1.34 2.16 2.76; H10 1.90 1.98 1.07; N11 0.25 3.75 1.88; C12 1.31 4.52 2.60; H13 1.16 5.59 2.43; H14 2.30 4.24 2.20; H15 1.26 4.28 3.67; C16 -1.07 4.16 2.44; H17 -1.24 5.21 2.15; H18 -1.87 3.54 2.01; H19 -1.07 4.07 3.53; Si(s) -1.19 0.96 -0.12; Ni(s) 1.00 1.76 -0.10; Si(s) 0.38 4.04 -0.07"}}, "run_times": ["a search for a fragment's poses with the learned potential PET-MAD (109 atoms): 929 s on 16 vCPUs (AMD EPYC).", "a search for a step's saddles with the learned potential PET-MAD (109 atoms): 806 s on 16 vCPUs (Intel Xeon).", "rev-vdW-DF2 search for a saddle and its ends in our DFT code, with the learned potential PET-MAD choosing the steps, 2 runs (109 atoms): 414 to 1,220 s each on 16 vCPUs (AMD EPYC).", "rev-vdW-DF2 relaxation of a slab in our DFT code (90 atoms): 40 s on 16 vCPUs (AMD EPYC).", "rev-vdW-DF2 single point on a slab in our DFT code, with a search for lower electronic states, 3 runs (90 to 109 atoms): 27 to 417 s each on 16 vCPUs (AMD EPYC, Intel Xeon).", "r²SCAN+rVV10 single point on a slab in our DFT code, with a search for lower electronic states, 2 runs (90 to 109 atoms): 126 to 312 s each on 16 vCPUs (AMD EPYC, Intel Xeon).", "optB88-vdW single point on a slab in our DFT code, with a search for lower electronic states, 2 runs (90 to 109 atoms): 44 to 171 s each on 16 vCPUs (AMD EPYC, Intel Xeon).", "RPBE single point on a slab in our DFT code, with a search for lower electronic states, 2 runs (90 to 109 atoms): 29 to 42 s each on 16 vCPUs (AMD EPYC).", "searches for saddles and their ends with a learned potential, and not DFT (109 atoms): 7 s on one shared H100.", "rev-vdW-DF2 force constants of an adsorbate by finite differences in our DFT code, 4 runs (109 atoms): 408 to 862 s each on 16 vCPUs (AMD EPYC)."]}